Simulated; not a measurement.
{"formula": "GeI2", "space_group": "P-3m1", "property": "relaxed structure and ground state", "method": {"name": "PBE", "program": "dft", "in_general": "The crystal is relaxed with density functional theory in a plane-wave PAW code, using PBE, a GGA functional, with spin. DFT starts from a learned potential's guess (PET-MAD or PET-OMat) where that lies near the starting structure, and from the starting structure too where the guess goes far. A few collinear magnetic orders are tried wherever a moment survives, and the relaxation keeps the starting symmetry unless such an order lowers it. All this is at 0 K, for perfectly ordered crystals, without zero-point energy, spin–orbit coupling, a Hubbard U or long-range dispersion forces.", "caveats": ["Spin–orbit coupling, which is left out, may narrow this gap. In our tests on 207 iodides, pooled over methods from PBE and r²SCAN to hybrids and G₀W₀, it took 0.2 eV off the gap in the median, and up to 0.5."]}, "values": {"volume_Å3_per_atom": 41.46, "density_g_per_cm3": 4.36, "formation_energy_eV_per_atom": -0.348, "band_gap_eV": 2.01, "least_direct_gap_eV": 2.33, "magnetic_order": "none"}, "structure": {"cell": {"a": 4.303, "c": 7.757}, "sites": [["Ge", "1a", 0, 0, 0], ["I", "2d", "1/3", "2/3", 0.2246]], "relaxed_in": "PBE", "starting_structure": "a calculated one from the Materials Cloud three-dimensional crystals database, as copied in the data set Massive Atomic Diversity", "before_relaxation": {"space_group": "P-3m1", "cell": {"a": 4.191, "c": 6.873}, "sites": [["Ge", "1a", 0, 0, 0], ["I", "2d", "1/3", "2/3", 0.252]]}}, "notes_on_the_results": {"notes": ["Relaxed GeI₂: space group P-3m1, 3 atoms in the primitive cell, 41.46 Å³ per atom, 4.36 g/cm³", "Neighbours: Ge has 6 I at 3.03 Å [GeI₆ octahedron]. I has 3 Ge at 3.03 Å.", "The strongest bonds, judged by their lengths, form layers, and the shortest contact between those is I–I at 4.94 Å.", "Formation energy: −0.348 eV per atom, from Ge (space group Fd-3m) and solid I₂ (space group Cmce).", "Magnetism: no moments survive from a start with parallel spins.", "Band gap (PBE): 2.01 eV, indirect, from a point near k = (0.1, 0.09, 0.47) to A. At their nearest, the two edges' k-points lie 0.27 Å⁻¹ apart. The least direct gap is 2.33 eV, at A. Spin–orbit coupling, which is left out, may narrow this gap. In our tests on 207 iodides, pooled over methods from PBE and r²SCAN to hybrids and G₀W₀, it took 0.2 eV off the gap in the median, and up to 0.5. Here k is in the reciprocal axes of the conventional cell."]}, "run_times": {"this_calculation": ["PBE single point (3 atoms, 108 k-points, spin-polarised): 4 s on 4 vCPUs (AMD EPYC).", "PBE relaxation, 3 runs (3 atoms): from 4 s (81 k-points, 2 steps) to 7 s (108 k-points, 8 steps) on 4 vCPUs (AMD EPYC), summing to 16 s.", "PBE single point with band energies, 5 runs (3 atoms, 81 k-points): from 3 s (bands at 19 k-points) to 4 s (bands at 70 k-points) on 4 vCPUs (AMD EPYC), summing to 16 s.", "Together these used 2.4 vCPU-minutes."]}}